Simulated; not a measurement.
{"formula": "La3Ni7Cu2", "space_group": "R-3m", "property": "plasma frequency and Fermi velocity", "method": {"name": "r²SCAN", "program": "The DFT code and BoltzTraP2 26.3.1", "known_error": "In our tests on 28 metals, its plasma frequencies missed the measured ones by 13% in the median and were mostly too high, most of all in the magnets Fe and FeSn, at 1.7 and 2.6 times the measured."}, "notes": ["BoltzTraP2 interpolated the bands from 290 irreducible k-points. The sums over the Fermi surface are at 300 K, without spin–orbit coupling. The plasma frequency is Drude's, unscreened. All electrons are taken to have one mean free path λ, which isn't calculated. Correlations that make electrons heavier are left out."], "values": {"plasma_frequency_eV": 2.82, "rms_fermi_velocity_1e5_m_per_s": 2.78, "resistivity_times_mean_free_path_1e-16_ohm_m2": 18.5, "lowest_plasma_frequency_eV": 2.41, "highest_plasma_frequency_eV": 3.51, "resistivity_times_mean_free_path_along_best_axis_1e-16_ohm_m2": 13.2, "resistivity_times_mean_free_path_along_worst_axis_1e-16_ohm_m2": 23.2}, "structure": {"cell": {"a": 5.076, "c": 24.708}, "sites": [["La", "3a", 0, 0, 0], ["La", "6c", 0, 0, 0.1381], ["Ni", "3b", 0, 0, 0.5], ["Ni", "18h", 0.1655, 0.8345, 0.4145], ["Cu", "6c", 0, 0, 0.3328]], "relaxed_in": "r²SCAN", "starting_structure": "a calculated one from the Alexandria database"}, "ground_state": {"method": "r²SCAN", "program": "dft", "energy_above_hull_meV_per_atom": 2, "magnetic_order": "none"}, "notes_on_the_results": {"notes": ["The plasma frequency is 2.41 eV in the ab plane and 3.51 along c, with a root mean square of 2.82. On their own k-mesh, these sums have 0.60 states per eV and atom at the Fermi level.", "The resistivity times λ is 23.2 × 10⁻¹⁶ Ω m² in the ab plane and 13.2 along c, with a harmonic mean of 18.5."]}, "run_times": {"this_property": ["r²SCAN single point with band energies (12 atoms, 256 k-points, bands at 58 k-points): 31 s on 4 vCPUs (AMD EPYC).", "r²SCAN single point with band energies, 4 runs (12 atoms, 256 k-points): from 13 s (bands at 132 k-points) to 26 s (bands at 320 k-points) on 16 vCPUs (AMD EPYC), summing to 78 s.", "BoltzTraP2, band interpolation and Boltzmann transport, 3 runs (12 atoms, 9 bands): from 4 s (58 irreducible k-points) to 4 s (290 irreducible k-points) on 4 vCPUs (Intel Xeon), summing to 12 s.", "Together these used 24 vCPU-minutes."]}}